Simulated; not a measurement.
{"formula": "Sc6CoP2", "space_group": "P-62m", "property": "a calculation that gave no result", "of": {"calculation": "magnetocrystalline anisotropy", "settings": {"functional": "r2SCAN", "self-consistent": false}}, "method": {"name": "magnetocrystalline anisotropy, for the crystal as relaxed in r²SCAN", "program": "dft"}, "notes": ["The remaining notes are on the crystal's structure and ground state.", "r²SCAN puts the magnetic metals Cr, Fe and Co too low in energy beside many of their compounds, so one that has been made can seem unstable, most of all where that element is among its competing phases.", "r²SCAN can give a metal moments that are too large, or that the real one lacks, and can choose the wrong order."], "structure": {"cell": {"a": 7.21, "c": 3.758}, "sites": [["Sc", "3f", 0.4089, 0, 0], ["Sc", "3g", 0.7511, 0, 0.5], ["Co", "1a", 0, 0, 0], ["P", "2d", "1/3", "2/3", 0.5]], "relaxed_in": "r²SCAN", "starting_structure": "a calculated one from the Open Quantum Materials Database"}, "ground_state": {"method": "r²SCAN", "program": "dft", "energy_above_hull_meV_per_atom": 37, "magnetic_order": "ferromagnetic"}, "notes_on_the_results": {"notes": ["The anisotropy is not settled, since the spins' response to spin–orbit coupling could not be solved."]}, "run_times": {"this_calculation": ["r²SCAN single point with force-theorem magnetic anisotropy, stopped by an error (9 atoms, 250 k-points, spin-polarised): 33 s on 16 vCPUs (AMD EPYC)."]}}